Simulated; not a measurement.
{"formula": "Li2NiAlO4", "space_group": "P2/m", "property": "electric field gradients and quadrupole couplings", "method": {"name": "r²SCAN+U (U = 2.4 eV on Ni)", "program": "our DFT code", "known_error": "In our tests on 74 crystals, none a known magnet or with a U, 83 quadrupole couplings lay typically 10% from the measured ones, but small ones can be far off, and in four salts with nearly degenerate d orbitals Fe's Mössbauer splittings were mostly 1.6 to 3 times too large."}, "notes": ["The gradients are for atoms at rest. Vzz is the tensor's principal value of largest size. A coupling is the size of eQVzz/h, for the isotope's tabulated quadrupole moment Q (Stone, IAEA, INDC(NDS)-0833, 2021). A site's number counts its element's sites in the structure's order.", "The gradients are those of the magnetic state, whose order, uneven filling of the orbitals or slight distortion can give a site a gradient or an asymmetry that the structure's symmetry forbids. Where it makes a site's atoms differ, the largest is given. An NQR line leaves out the hyperfine field of that order, which would split it.", "The remaining notes are on the crystal's structure and ground state.", "In our tests on oxides of divalent Mn or Ni, the gap in r²SCAN with a U was mostly too narrow, by up to 1.8 eV.", "r²SCAN+U can choose the wrong magnetic order, or give one to a crystal that really has none."], "caution": "Some of these results are doubtful; see the notes after them.", "values": {"sites": {"Li1": {"Vzz_1e21_V_per_m2": 0.169, "asymmetry": 0.35, "isotope": "7Li", "quadrupole_coupling_size_MHz": 0.163, "highest_NQR_line_MHz": 0.083}, "Li2": {"Vzz_1e21_V_per_m2": -0.23, "asymmetry": 0.19, "isotope": "7Li", "quadrupole_coupling_size_MHz": 0.222, "highest_NQR_line_MHz": 0.112}, "Li3": {"Vzz_1e21_V_per_m2": -0.026, "asymmetry": 0.67, "isotope": "7Li", "quadrupole_coupling_size_MHz": 0.025, "highest_NQR_line_MHz": 0.013}, "Ni1": {"Vzz_1e21_V_per_m2": 1.22, "asymmetry": 0.42, "isotope": "61Ni", "quadrupole_coupling_size_MHz": 4.78, "highest_NQR_line_MHz": 2.46}, "Ni2": {"Vzz_1e21_V_per_m2": -0.36, "asymmetry": 0.31, "isotope": "61Ni", "quadrupole_coupling_size_MHz": 1.42, "highest_NQR_line_MHz": 0.72}, "Al": {"Vzz_1e21_V_per_m2": 0.62, "asymmetry": 0.29, "Vzz_axis": "at 48° to its shortest bond (to O)", "isotope": "27Al", "quadrupole_coupling_size_MHz": 2.21, "highest_NQR_line_MHz": 0.651}, "O1": {"Vzz_1e21_V_per_m2": 9.26, "asymmetry": 0.26, "isotope": "17O", "quadrupole_coupling_size_MHz": 5.73, "highest_NQR_line_MHz": 1.7}, "O2": {"Vzz_1e21_V_per_m2": -1.82, "asymmetry": 0.14, "isotope": "17O", "quadrupole_coupling_size_MHz": 1.13, "highest_NQR_line_MHz": 0.337}, "O3": {"Vzz_1e21_V_per_m2": 9.33, "asymmetry": 0.16, "isotope": "17O", "quadrupole_coupling_size_MHz": 5.77, "highest_NQR_line_MHz": 1.72}}}, "structure": {"cell": {"a": 4.882, "b": 5.677, "c": 5.006, "beta": 109.17}, "sites": [["Li", "1d", 0.5, 0, 0], ["Li", "1e", 0.5, 0.5, 0], ["Li", "2i", 0, 0.2556, 0], ["Ni", "1c", 0, 0, 0.5], ["Ni", "1f", 0, 0.5, 0.5], ["Al", "2l", 0.5, 0.2531, 0.5], ["O", "2m", 0.2556, 0, 0.2877], ["O", "2n", 0.2826, 0.5, 0.2708], ["O", "4o", 0.2491, 0.2319, 0.7193]], "relaxed_in": "r²SCAN+U (U = 2.4 eV on Ni)", "starting_structure": "a calculated one from the Alexandria database"}, "ground_state": {"method": "r²SCAN+U", "program": "our DFT code", "energy_above_hull_meV_per_atom": null, "magnetic_order": "antiferromagnetic"}, "notes_on_the_results": {"notes": ["By Löwdin's projections, Al's p orbital along the axis of Vzz holds 0.46 electrons, and the two across it 0.45 each on average. These counts move charge from anions to cations, so they compare only between sites with like neighbours, and to about 0.03 electron. In our tests an imbalance of under 0.2 electron followed the gradient poorly.", "The gradient at Ni1 and Ni2 is less sure than the known error says. In our repeats of gradients over 0.3 × 10²¹ V/m² that passed our other checks, our DFT code's and VASP's sizes differed by over a quarter at 17 of 48 sites of Ni and 12 of 44 of Ir, against 4% of all others.", "The remaining notes are on the crystal's structure and ground state.", "The starting structure has space group P2/m with 8 atoms in the primitive cell.", "The search for the ground state also went on from the structure and moments of another calculation of this crystal, which had ended lower than its usual starts, and whose times aren't counted here. That calculation began from its own structure, in space group P2/m, which may have been a measured one."]}, "run_times": {"this_property": ["Our DFT code, r²SCAN+U single point with electric field gradients (32 atoms, 144 k-points, spin-polarised): 71 s on 4 vCPUs (Intel Xeon).", "Our DFT code, r²SCAN+U single point (32 atoms, 144 k-points, spin-polarised): 4.1 min on 4 vCPUs (Intel Xeon).", "Together these used 21 vCPU-minutes."]}}